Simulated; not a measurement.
{"formula": "TaVIr2", "space_group": "P4/mmm", "property": "plasma frequency and Fermi velocity", "method": {"name": "r²SCAN", "program": "The DFT code and BoltzTraP2 26.3.1", "known_error": "In our tests on 28 metals, its plasma frequencies missed the measured ones by 13% in the median and were mostly too high, most of all in the magnets Fe and FeSn, at 1.7 and 2.6 times the measured."}, "notes": ["BoltzTraP2 interpolated the bands from 1884 irreducible k-points. The sums over the Fermi surface are at 300 K, without spin–orbit coupling, averaged over magnetic domains. The plasma frequency is Drude's, unscreened. All electrons are taken to have one mean free path λ, which isn't calculated. Correlations that make electrons heavier are left out.", "These are the figures of the magnetic order that is given, and can change much with that order.", "The remaining notes are on the crystal's structure and ground state.", "r²SCAN can give a metal moments that are too large, or that the real one lacks, and can choose the wrong order."], "caution": "The crystal's structure or ground state is in some doubt; see the notes after the results.", "values": {"plasma_frequency_eV": 4.95, "rms_fermi_velocity_1e5_m_per_s": 4.85, "resistivity_times_mean_free_path_1e-16_ohm_m2": 10.6, "lowest_plasma_frequency_eV": 4.56, "highest_plasma_frequency_eV": 5.13, "resistivity_times_mean_free_path_along_best_axis_1e-16_ohm_m2": 9.87, "resistivity_times_mean_free_path_along_worst_axis_1e-16_ohm_m2": 12.5}, "structure": {"cell": {"a": 3.996, "c": 3.738}, "sites": [["Ta", "1a", 0, 0, 0], ["V", "1c", 0.5, 0.5, 0], ["Ir", "2e", 0, 0.5, 0.5]], "relaxed_in": "r²SCAN", "starting_structure": "a calculated one from the Alexandria database"}, "ground_state": {"method": "r²SCAN", "program": "dft", "energy_above_hull_meV_per_atom": 17, "magnetic_order": "antiferromagnetic"}, "notes_on_the_results": {"notes": ["The plasma frequency is 5.13 eV in the ab plane and 4.56 along c, with a root mean square of 4.95. On their own k-mesh, these sums have 0.59 states per eV and atom at the Fermi level.", "The resistivity times λ is 9.87 × 10⁻¹⁶ Ω m² in the ab plane and 12.5 along c, with a harmonic mean of 10.6.", "The remaining notes are on the crystal's structure and ground state.", "In its magnetic order, a distortion strains the crystal by up to 0.4%, which is averaged out in the structure that is given."]}, "run_times": {"this_property": ["r²SCAN single point with band energies, 10 runs (8 atoms, 800 k-points, spin-polarised): from 13 s (bands at 364 k-points) to 99 s (bands at 628 k-points) on 16 vCPUs, summing to 6.6 min.", "BoltzTraP2, band interpolation and Boltzmann transport, 4 runs (8 atoms, 18 bands): from 11 s (112 irreducible k-points) to 44 s (1,884 irreducible k-points) on 4 vCPUs (AMD EPYC), summing to 98 s.", "Together these used 1.9 vCPU-hours."]}}